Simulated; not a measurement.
{"formula": "Cr2BeB2", "space_group": "P4/mbm", "property": "orbital make-up of the electronic states", "method": {"name": "r²SCAN, with Löwdin's projections of the states", "program": "our DFT code", "known_error": "In our tests on 61 crystals, our DFT code and VASP agreed within 0.05 eV on a centre and 1 point on a share nine times in ten, but another choice of orbitals often changes a share by 10 to 60% of itself, and typically moves a centre by 0.1 eV, or by 0.3 for an early metal's d and 0.7 for a metal's p."}, "notes": ["Our DFT code projects the states on free atoms' orbitals, made orthogonal by Löwdin's method, and our own script averages over energy, so counts and shares are approximate.", "A shell's centre is the mean energy of the middle 80% of its filled states, over all its element's atoms, and its marks are the means around their 10% and 90% points. Its count includes its share of the bonds, so a formally empty shell has one too.", "Energies are from the Fermi level, and states are counted down to −17 eV. A shell may have gaps between its marks, so its centre is a mean and needn't be a level. Weight in a distant band can pull a mark far out, and the centre too.", "Densities of states are of both spins, and are converged to about 5%, except beside narrow peaks and in dips. Those at the Fermi level are averaged over about 0.1 eV, so beside a steep edge they take in its tail.", "The rest of the states lies in shells that aren't named, such as most elements' outer s, or in no orbital, as between the atoms. Most metals' empty p shells aren't projected on, so their neighbours' counts and shares take in part of that weight.", "The remaining notes are on the crystal's structure and ground state.", "r²SCAN can give a metal moments that are too large, or that the real one lacks, and can choose the wrong order."], "values": {"filled_shells": {"Cr 3d": {"electrons_per_atom": 5.1, "centre_eV": -2.72, "lower_mark_eV": -6.4, "upper_mark_eV": -0.6}, "B 2p": {"electrons_per_atom": 2.5, "centre_eV": -4.83, "lower_mark_eV": -8.8, "upper_mark_eV": -2.2}}, "states_at_the_fermi_level_per_eV_per_atom": 0.31, "mean_states_per_eV_per_atom_in_ranges_from_the_fermi_level": {"−1.5 to 0 eV": 0.5, "−0.3 to 0 eV": 0.29, "0 to 0.3 eV": 0.4, "0 to 1.5 eV": 0.53}, "shares_at_the_fermi_level_percent": {"Cr 3d": 89, "B 2p": 5, "the rest": 6}, "states_at_the_fermi_level_per_eV_per_atom_of_its_element": {"Cr 3d": 0.69, "B 2p": 0.041}}, "structure": {"cell": {"a": 5.295, "c": 2.944}, "sites": [["Cr", "4g", 0.1778, 0.6778, 0], ["Be", "2b", 0, 0, 0.5], ["B", "4h", 0.3837, 0.8837, 0.5]], "relaxed_in": "r²SCAN", "starting_structure": "a calculated one from the Open Quantum Materials Database"}, "ground_state": {"method": "r²SCAN", "program": "our DFT code", "energy_above_hull_meV_per_atom": 0, "magnetic_order": "ferromagnetic"}, "notes_on_the_results": {"notes": ["Within 1.5 eV of the Fermi level the density of states, per eV and atom and averaged over about 0.1 eV, is highest (0.68) at −0.95 eV. It stays above half of that from −1.78 to −0.33 eV, which reaches beyond those 1.5 eV. Within 1.5 eV of the Fermi level it is lowest (0.27) at −0.15 eV."]}, "run_times": {"this_property": ["Our DFT code, r²SCAN single point with density of states (10 atoms, 588 k-points, 3,718-point k-mesh for the density of states, spin-polarised): 10 s on 16 vCPUs (AMD EPYC)."]}}